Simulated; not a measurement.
{"conductor": "TiSi2 (C54)", "space_group": "Fddd", "boundary": "(113) twin boundary", "disorientation_deg": 69, "guest": "S in place of Si", "series": ["The resistance that guests add to the (113) twin boundary of TiSi2 (C54)", "The resistance that S adds to conductors' grain boundaries"], "method": "Landauer transmission at zero bias between two semi-infinite perfect crystals, from plane-wave PAW DFT in our DFT code, in r²SCAN, PBEsol and LAK (the meta-GGA of Lebeda, Aschebrock and Kümmel), all on one structure. The junction's potential comes from a slab of 128 atoms, with about 15 Å or more of each crystal, k-points that span 38 Å or more, a Gaussian smearing of 0.1 eV and no search for lower electronic states. Each crystal's potential comes from a bulk run of its own. The plane waves fade out smoothly around 360 eV in r²SCAN, 330 eV in PBEsol and 570 eV in LAK. The conductance per area, G, is averaged over the electrons' energies at 300 K, with the atoms at rest, and is summed over 912 inequivalent k-points in r²SCAN, which the program refined. With G₁ and G₂ the perfect crystals' ballistic conductances, the specific resistance is 1/G − (1/G₁ + 1/G₂)/2, a formula that takes the arriving electrons' directions to be randomised. 1 fΩ m² is 10⁻¹⁵ Ω m². Those sizes and methods are of the cell with 2.79 guests per nm². The clean boundary has the same cutoffs, in its own repeat.", "structure_found_by": "The clean boundary is flat, ordered and at 0 K. 7,218 trials on interatomic potentials, ranked by the learned potential PET-MAD, proposed its forms, at the crystal's own composition. r²SCAN relaxed the best in a periodic bicrystal, whose boundaries are about 14 Å apart, and this is the lowest that ended soundly, or the simplest that ties with it. It was then set between two perfect crystals at r²SCAN's lattice, which were held at the offset of that bicrystal's grains, and r²SCAN relaxed the 20 Å between them again, in a slab with about 7 Å or more of each. At 1.4 guests per nm², a learned potential proposed the guest's sites, r²SCAN relaxed 6 of them, and the lowest sound one was taken. Each denser cell starts from that site in a smaller repeat, with no new search, so it needn't be the lowest form at its coverage, and whether it would form wasn't calculated. Every cell was relaxed as a bicrystal with guests at one of its two boundaries, whose grains could part and slide, and then between perfect crystals as the clean one was. The guests are an ordered array, and not a random one. The dilute guest had no moment over 0.1 μB, so no cell has spin.", "tests": "On 15 ordered grain boundaries in 11 conductors, 25 Å of each crystal in the slab changed the resistance by at most 0.5%. Relaxing a region about 10 Å thicker around each of those boundaries changed its resistance by at most 2%. As a second code, SIESTA with TBtrans repeated 200 of our smaller ordered boundaries in PBEsol, on the same structures and by the same formula. Of those, 95 had a guest, and 183 were drawn at random. It gave no result on 2 more. Our DFT code's whole resistance differed from SIESTA's by a median 1.3%, and by at most 20%. In seven null tests, in which the guest was the host's own atom in a shaken supercell, the resistance came within 1.5% of the clean boundary's, and our margin for a real change is twice that. Without the refined run, what the guests add in the main method moved by a median 0.2% of the clean boundary's resistance, and by at most 3%, in 51 cells of 19 cases. A null test at copper's coherent twin was then 3.6% off, so without that run the margin is 7% at a boundary that reflects under a tenth.", "lab_check": "We found no usable measurement of what a known amount of an impurity adds to a boundary's resistance. On elemental metals' clean boundaries this method missed its lab check, as in earlier studies, since real polycrystals resisted up to several times as much.", "the_dilute_site": {"about": "In r²SCAN, PBEsol and RPBE, on r²SCAN's structures, scaled to each method's lattice, at a fixed length and at 0 K. A negative energy favours the boundary over the guest's lowest such site in the bulk. In 20 tests, twice the area moved such an energy by about 0.04 eV on average (3 to 6% of the mean size), and by 0.2 eV at most. The lab check above isn't of these energies.", "sort": "in place of Si", "distance_from_the_boundary's_plane_A": 0.75, "segregation_energy_eV": {"r²SCAN": -0.32, "PBEsol": -0.35, "RPBE": -0.32}}, "by_coverage": [{"guests_per_nm2": 1.4, "guests'_spacing_along_their_rows_and_between_those_A": [8.3, 8.6], "doubts": ["Some of these results are doubtful; see the notes after them."], "results": {"r²SCAN": {"specific_resistance_fOhm_m2": 2.05, "conductance_per_fOhm_m2": 0.2689, "perfect_crystal's_ballistic_conductance_per_fOhm_m2": 0.601, "percent_of_channels_reflected": 55.3, "program's_estimate_of_the_k_sum's_error_in_the_conductance_percent": 0.8}, "PBEsol": {"specific_resistance_fOhm_m2": 2.05, "conductance_per_fOhm_m2": 0.2688, "perfect_crystal's_ballistic_conductance_per_fOhm_m2": 0.601, "percent_of_channels_reflected": 55.2, "program's_estimate_of_the_k_sum's_error_in_the_conductance_percent": 0.7}, "LAK": {"specific_resistance_fOhm_m2": 2.04, "conductance_per_fOhm_m2": 0.2707, "perfect_crystal's_ballistic_conductance_per_fOhm_m2": 0.605, "percent_of_channels_reflected": 55.3, "program's_estimate_of_the_k_sum's_error_in_the_conductance_percent": 0.8}}, "clean_boundary's_specific_resistance_fOhm_m2": {"r²SCAN": 1.67, "PBEsol": 1.66, "LAK": 1.66}, "added_resistance_fOhm_m2": {"r²SCAN": 0.38, "PBEsol": 0.4, "LAK": 0.38}, "added_as_percent_of_the_clean": {"r²SCAN": 23, "PBEsol": 24, "LAK": 23}, "agreement": "All 3 methods with a value have it raise the resistance, by 23% to 24%.", "in_r²SCAN": {"guest's_neighbours_within_1.25_times_its_shortest_bonds_A": {"Ti": [2.32, 2.46, 2.48, 2.54, 2.57], "Si": [2.54, 2.68, 2.83]}, "widening_over_the_clean_boundary_A": 0.0, "grains'_slide_from_the_start_A": 0.17, "largest_change_in_a_distance_under_3.5_A_from_the_start_A": 0.1, "guest's_Bader_charge_e": -1.36}, "notes_on_the_results": {"doubts": ["In r²SCAN and PBEsol and LAK this cell or the clean one lacks the second, refined self-consistent run, so their difference is less sure."]}}, {"guests_per_nm2": 2.79, "guests'_spacing_along_their_rows_and_between_those_A": [4.8, 7.5], "doubts": ["Some of these results are doubtful; see the notes after them."], "results": {"r²SCAN": {"specific_resistance_fOhm_m2": 2.14, "conductance_per_fOhm_m2": 0.2626, "perfect_crystal's_ballistic_conductance_per_fOhm_m2": 0.6, "percent_of_channels_reflected": 56.2, "program's_estimate_of_the_k_sum's_error_in_the_conductance_percent": 0.7}, "PBEsol": {"specific_resistance_fOhm_m2": 2.15, "conductance_per_fOhm_m2": 0.2616, "perfect_crystal's_ballistic_conductance_per_fOhm_m2": 0.6, "percent_of_channels_reflected": 56.4, "program's_estimate_of_the_k_sum's_error_in_the_conductance_percent": 0.7}, "LAK": {"specific_resistance_fOhm_m2": 2.14, "conductance_per_fOhm_m2": 0.2637, "perfect_crystal's_ballistic_conductance_per_fOhm_m2": 0.604, "percent_of_channels_reflected": 56.3, "program's_estimate_of_the_k_sum's_error_in_the_conductance_percent": 0.7}}, "clean_boundary's_specific_resistance_fOhm_m2": {"r²SCAN": 1.67, "PBEsol": 1.66, "LAK": 1.66}, "added_resistance_fOhm_m2": {"r²SCAN": 0.47, "PBEsol": 0.5, "LAK": 0.47}, "added_as_percent_of_the_clean": {"r²SCAN": 28, "PBEsol": 30, "LAK": 29}, "agreement": "All 3 methods with a value have it raise the resistance, by 28% to 30%.", "in_r²SCAN": {"guest's_neighbours_within_1.25_times_its_shortest_bonds_A": {"Ti": [2.32, 2.44, 2.52, 2.54, 2.61], "Si": [2.5, 2.68, 2.94]}, "widening_over_the_clean_boundary_A": 0.0, "grains'_slide_from_the_start_A": 0.42, "largest_change_in_a_distance_under_3.5_A_from_the_start_A": 0.22, "guest's_Bader_charge_e": -1.35}, "notes_on_the_results": {"doubts": ["From its start at the searched site the grains slid by 0.4 Å, and neighbours' distances changed by up to 0.2 Å. So the boundary has changed its form, and the added resistance includes that.", "In r²SCAN and PBEsol and LAK this cell or the clean one lacks the second, refined self-consistent run, so their difference is less sure."]}}], "the_boundary": {"about": "In r²SCAN, for the clean boundary in the periodic bicrystal. A bond joins unlike atoms within 3.47 Å. An atom is disturbed if its neighbours lie, as a root mean square, over a tenth of the shortest bond from their places in either grain.", "lattice_constants_A": [4.779, 8.228, 8.521], "energy_J_m2": 1.369, "excess_volume_A3_per_A2": 0.21, "repeat's_area_A2": 35.8, "the_boundary's_plane_is": "no mirror or glide plane", "disturbed_atoms_per_nm2": 33.5, "net_bonds_missing_per_nm2": 5.6, "shortest_distances_A": {"bicrystal": {"Si–Si": 2.27, "Si–Ti": 2.44, "Ti–Ti": 3.12}, "bulk": {"Si–Si": 2.52, "Si–Ti": 2.55, "Ti–Ti": 3.19}}}, "structure_at_2.79_guests_per_nm2": {"guest's_place_among_the_atoms_between_counted_from_0": 27, "repeat_in_the_plane_A": [[4.7576, 0.0, 0.0], [-1.1574, 7.5218, 0.0]], "lower_crystal": {"fills_the_heights_below_A": 4.003, "vectors_A": [[-4.7576, 0.0, 0.0], [1.1574, -7.5218, 0.0], [-2.3574, 3.4055, 2.3408]], "atoms_A": [["Ti", 4.754, 3.46, 8.977], ["Ti", 5.932, 2.964, 6.051], ["Si", 8.267, 1.915, 2.744], ["Si", 5.955, 3.022, 3.505], ["Si", 8.334, 1.815, 5.261], ["Si", 3.531, 4.114, 6.841]]}, "atoms_between_A": [["Ti", 3.555, 4.171, 4.292], ["Si", 1.13, 0.707, 4.497], ["Si", 1.152, 5.321, 5.085], ["Si", 3.572, 1.813, 5.251], ["Si", 3.599, 6.427, 5.843], ["Ti", 1.176, 2.965, 6.046], ["Ti", 2.357, 0.05, 6.631], ["Si", 3.537, 4.113, 6.842], ["Si", -0.047, 1.199, 7.416], ["Si", 1.228, 5.213, 7.606], ["Si", 2.4, 2.315, 8.168], ["Ti", 3.578, 6.368, 8.387], ["Ti", -0.001, 3.456, 8.991], ["Si", 2.333, 0.014, 9.171], ["Si", 2.359, 4.619, 9.792], ["Si", 0.028, 1.087, 9.932], ["Si", 0.068, 5.72, 10.503], ["Ti", 2.365, 2.272, 10.698], ["Ti", 2.393, 6.831, 11.32], ["Si", -0.028, 3.455, 11.555], ["Si", 1.184, 0.487, 12.115], ["Si", 2.556, 4.401, 12.447], ["Si", 3.685, 1.527, 12.639], ["Ti", 0.099, 5.644, 13.056], ["Si", 2.631, 6.626, 13.758], ["Ti", 1.088, 2.644, 13.789], ["Si", 3.238, 1.413, 14.885], ["S", 0.81, 4.714, 15.054], ["Si", 0.958, 0.258, 15.122], ["Ti", 3.226, 3.854, 15.549], ["Ti", 2.055, 6.599, 16.175], ["Si", 0.882, 2.413, 16.432], ["Si", -0.396, 5.452, 17.119], ["Si", 3.197, 1.42, 17.286], ["Si", 2.028, 4.265, 17.808], ["Ti", 0.838, 0.284, 17.911], ["Ti", -0.313, 3.204, 18.558], ["Si", 2.09, 6.63, 18.745], ["Si", 2.041, 2.039, 19.385], ["Si", -0.361, 5.542, 19.583], ["Si", 4.382, 0.923, 20.095], ["Ti", 2.034, 4.407, 20.324], ["Ti", 0.871, 7.312, 20.896], ["Si", -0.314, 3.24, 21.106], ["Si", 3.255, 6.166, 21.703], ["Si", 1.99, 2.143, 21.882], ["Si", 0.811, 5.053, 22.453], ["Ti", 4.393, 0.998, 22.645], ["Ti", 3.217, 3.909, 23.238], ["Si", 0.881, 7.372, 23.445], ["Si", 0.855, 2.757, 24.037], ["Si", 3.193, 6.267, 24.211]], "upper_crystal": {"fills_the_heights_above_A": 24.498, "vectors_A": [[4.7576, 0.0, 0.0], [-1.1574, 7.5218, 0.0], [2.3574, -3.4055, 2.3408]], "atoms_A": [["Ti", -1.542, 3.908, 23.24], ["Ti", -2.721, 4.404, 20.314], ["Si", -5.055, 5.454, 17.007], ["Si", -2.743, 4.347, 17.768], ["Si", -5.122, 5.554, 19.524], ["Si", -0.319, 3.255, 21.104]]}}, "run_times": ["r²SCAN relaxation between two leads, in our DFT code (88 atoms): 13 s on one H200.", "r²SCAN relaxation of a bicrystal and its third vector, in our DFT code, 2 runs (144 atoms): 223 to 240 s each on 32 vCPUs (AMD EPYC 9755).", "r²SCAN relaxation between two leads, in our DFT code, 2 runs (88 to 176 atoms): 139 to 275 s each on 32 vCPUs (AMD EPYC 9755).", "r²SCAN transmission in our DFT code, 2 runs (128 to 256 atoms): 95 to 199 s each on one H100.", "PBEsol transmission in our DFT code, 2 runs (128 to 256 atoms): 99 to 179 s each on one H100.", "LAK transmission in our DFT code, 2 runs (128 to 256 atoms): 139 to 283 s each on one H100.", "r²SCAN transmission in our DFT code (128 atoms): 2,066 s on 32 vCPUs (AMD EPYC 9755).", "PBEsol transmission in our DFT code (128 atoms): 1,454 s on 32 vCPUs (AMD EPYC 9755).", "LAK transmission in our DFT code (128 atoms): 3,132 s on 32 vCPUs (Intel Xeon).", "r²SCAN relaxation of a bicrystal and its third vector, in our DFT code, 2 runs (72 atoms): 75 to 182 s each on 16 vCPUs (Intel Xeon, Intel Xeon 6975P-C)."]}